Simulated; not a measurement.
{"formula": "BaSrTiO4", "space_group": "I4mm", "property": "Seebeck coefficient against doping and temperature", "of": {"carriers": "holes"}, "method": {"name": "Boltzmann equation at a constant relaxation time, on r²SCAN's bands with spin–orbit coupling", "program": "The DFT code and BoltzTraP2 26.3.1", "known_error": "In our only tests with gaps over 1 eV in r²SCAN, on three oxides and TiCoSb, whose gaps reach 2.2 eV, it fell short of all 14 measured coefficients, typically by a third."}, "notes": ["BoltzTraP2 interpolated the bands from 224 k-points that symmetry leaves distinct, and misses further points near the edges by about 1 meV.", "Each mass is that of one parabolic band with as many holes and the same conductivity or Seebeck coefficient.", "The values without an axis are for grains of all orientations side by side.", "While one sign of carrier conducts, the coefficient depends on how the relaxation time changes with energy, and not on its length. The second set of values has scattering in proportion to the density of states, which in doped crystals missed measurements by more, nearly always falling short, and sometimes had the wrong sign.", "Doping only moves the Fermi level in the static crystal's bands, which is crude at 10²¹ per cm³. Phonon drag and polarons are left out, and whether the crystal can be so doped or so heated isn't calculated.", "The remaining notes are on the crystal's structure and ground state.", "The gap in r²SCAN is typically 20 to 30% too narrow, by our tests."], "caution": "Some of these results are doubtful; see the notes after them.", "values": {"net_doping_per_cm3": [1e+18, 1e+19, 1e+20, 1e+21], "seebeck_coefficient_microvolt_per_K": {"300 K": [718, 520, 325, 151], "600 K": [809, 610, 412, 220], "900 K": [853, 655, 457, 261]}, "seebeck_coefficient_with_scattering_by_density_of_states_microvolt_per_K": {"300 K": [620, 423, 233, 83], "600 K": [737, 539, 342, 158], "900 K": [801, 603, 405, 213]}, "seebeck_coefficient_by_axis_microvolt_per_K": {"a": {"300 K": [722, 524, 329, 152], "600 K": [815, 616, 419, 226], "900 K": [867, 668, 470, 275]}, "c": {"300 K": [713, 515, 321, 150], "600 K": [800, 602, 404, 210], "900 K": [834, 636, 437, 239]}}, "conductivity_over_relaxation_time_1e18_per_ohm_m_s": {"300 K": [0.014, 0.14, 1.4, 12], "600 K": [0.01, 0.1, 1.0, 9.3], "900 K": [0.0075, 0.075, 0.75, 7.1]}, "conductivity_over_relaxation_time_by_axis_1e18_per_ohm_m_s": {"a": {"300 K": [0.011, 0.11, 1.1, 11], "600 K": [0.0085, 0.085, 0.85, 8.0], "900 K": [0.0067, 0.067, 0.67, 6.4]}, "c": {"300 K": [0.019, 0.19, 1.8, 16], "600 K": [0.013, 0.13, 1.3, 12], "900 K": [0.0092, 0.092, 0.91, 8.5]}}, "fermi_level_below_the_valence_band_top_eV": {"300 K": [-0.14, -0.08, -0.02, 0.06], "600 K": [-0.36, -0.24, -0.12, 0.01], "900 K": [-0.6, -0.42, -0.25, -0.06]}, "conductivity_mass_in_electron_masses": {"300 K": [2.0, 2.0, 2.1, 2.3], "600 K": [2.8, 2.8, 2.8, 3.0], "900 K": [3.7, 3.7, 3.8, 4.0]}, "seebeck_mass_in_electron_masses": {"300 K": [5.7, 5.7, 5.8, 6.2], "600 K": [5.7, 5.7, 5.7, 5.7], "900 K": [5.4, 5.4, 5.4, 5.3]}, "highest_power_factor_over_relaxation_time_1e10_W_per_m_K2_s": {"300 K": 29, "600 K": 45, "900 K": 48}, "doping_at_that_power_factor_per_cm3": {"300 K": 1e+21, "600 K": 1e+21, "900 K": 1e+21}, "seebeck_coefficient_at_that_power_factor_microvolt_per_K": {"300 K": 151, "600 K": 220, "900 K": 261}, "gap_of_these_bands_eV": 2.32}, "structure": {"cell": {"a": 3.95, "c": 13}, "sites": [["Ba", "2a", 0, 0, 0], ["Sr", "2a", 0, 0, 0.2888], ["Ti", "2a", 0, 0, 0.6498], ["O", "2a", 0, 0, 0.4952], ["O", "2a", 0, 0, 0.8003], ["O", "4b", 0, 0.5, 0.1524]], "relaxed_in": "r²SCAN", "starting_structure": "a calculated one from the Alexandria database"}, "ground_state": {"method": "r²SCAN", "program": "dft", "energy_above_hull_meV_per_atom": 24, "magnetic_order": "none"}, "notes_on_the_results": {"notes": ["The bands have a gap of 2.32 eV, against a gap of 2.34 eV without spin–orbit coupling.", "Within 0.3 eV of their top, the valence bands have maxima at a point near k = (0.26, 0, 0.01) (4 valleys, in one spin–orbit branch), at the zone-boundary point k = (0.5, 0.5, 0) (2 valleys, 0.02 eV lower), at a point near k = (0.26, 0, 0.01) (4 valleys, in one spin–orbit branch, 0.05 eV lower), at the zone-boundary point k = (0, 0, 1) (one valley, 0.13 eV lower) and further off at other points. Here k is in the reciprocal axes of the conventional cell. Valleys with a barrier of under 15 meV between them count as one. Where the coupling parts the spins, a valley that is named for a point may lie beside it.", "The highest power factor is sought among the dopings of 10¹⁷ to 10²¹ per cm³ that give the coefficient the carriers' own sign, and leave the Fermi level within 0.5 eV of the gap. At 300, 600 and 900 K it is still rising at one of those limits."]}, "run_times": {"this_property": ["r²SCAN+SOC single point with band energies, 3 runs (7 atoms, 100 k-points): from 5 s (bands at 48 k-points) to 18 s (bands at 148 k-points) on 16 vCPUs, summing to 37 s.", "BoltzTraP2, band interpolation and Boltzmann transport (7 atoms, 18 bands, 224 irreducible k-points): 11 s on 4 vCPUs (AMD EPYC).", "BoltzTraP2, band interpolation and search for valleys (7 atoms, 18 bands, 224 irreducible k-points): 6 s on 4 vCPUs (AMD EPYC).", "Together these used 11 vCPU-minutes."]}}